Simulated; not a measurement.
{"formula": "K2U2TiTe6", "space_group": "C2/m", "property": "electric field gradients and quadrupole couplings", "method": {"name": "r²SCAN+rVV10", "program": "dft", "known_error": "In our tests on 74 crystals, none a known magnet or with a U, 83 quadrupole couplings lay typically 10% from the measured ones, but small ones can be far off, and in four salts with nearly degenerate d orbitals Fe's Mössbauer splittings were mostly 1.6 to 3 times too large."}, "notes": ["Spin–orbit coupling is left out, which can move the gradients at and beside U and Te. In our tests it moved some heavy elements' by next to nothing, and Bi's in Bi₂Se₃ by over half.", "The gradients are those of the magnetic state, whose order, uneven filling of the orbitals or slight distortion can give a site a gradient or an asymmetry that the structure's symmetry forbids.", "The remaining notes are on the crystal's structure and ground state.", "A partly filled 5f shell has several states in r²SCAN, and a calculation can end in one that is up to 0.1 eV per atom above the lowest, with another gap and another ranking of the magnetic orders. In our tests, r²SCAN's volumes for metals with moments on uranium ran from 4% too small to 7% too large.", "DFT can miss strong correlation in the 5f bands of uranium, so the real states at the Fermi level may be quite different.", "r²SCAN+rVV10 can give a metal moments that are too large, or that the real one lacks, and can choose the wrong order."], "caution": "Some of these results are doubtful; see the notes after them.", "structure": {"cell": {"a": 7.467, "b": 12.811, "c": 8.723, "beta": 107.49}, "sites": [["K", "4g", 0, 0.1737, 0], ["U", "4h", 0, 0.3316, 0.5], ["Ti", "2c", 0, 0, 0.5], ["Te", "4i", 0.2403, 0, 0.294], ["Te", "8j", 0.232, 0.1542, 0.7097]], "relaxed_in": "r²SCAN+rVV10", "starting_structure": "a calculated one from the Alexandria database"}, "values": {"sites": null}, "ground_state": {"method": "r²SCAN+rVV10", "program": "dft", "energy_above_hull_meV_per_atom": 48, "magnetic_order": "ferromagnetic", "kind_of_order_is_decided_in_this_method": false}, "notes_on_the_results": {"notes": ["The gradients are for atoms at rest. Vzz is the tensor's principal value of largest size, in 10²¹ V/m², and η its asymmetry. C_Q is the size of eQVzz/h, for ⁴⁹Ti, which has spin 7/2 and Q = +247 mb (Stone, IAEA, INDC(NDS)-0833, 2021). A site's number counts its element's sites in the structure's order. None is given as a value, since a gradient at Ti didn't settle.", "The gradient at Ti didn't settle, since its Vzz of about +0.22 changes by 0.06 on a coarser mesh of k-points.", "Vzz at other sites: K −1.05, U +3.92, Te1 +10.1, Te2 +10.2. Vzz at U is unsure, since the f shell may be partly filled, and this calculation can't be relied on for which of its orbitals are filled.", "At another element's site that isn't called unsure, a coarser mesh of k-points may change the gradient by up to a quarter, or by 0.04 × 10²¹ V/m² where it is small.", "The remaining notes are on the crystal's structure and ground state.", "The ground state's moments on uranium are the spins alone, without the orbital moments that spin–orbit coupling brings. The real moments on uranium, and their order, may be quite different, and in many such metals they vanish.", "The magnetic order is undecided, since the lowest states are too close to rank with confidence.", "Spin–orbit coupling takes the ground state's density of states at the Fermi level from 0.32 to 0.39 per eV per atom."]}, "run_times": {"this_property": ["r²SCAN+rVV10 single point with electric field gradients, 2 runs (11 atoms, spin-polarised): 96 s (504 k-points) and 1.9 min (245 k-points) on 16 vCPUs."]}}